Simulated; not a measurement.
{"formula": "Cr3Fe", "space_group": "Pm-3n", "property": "magnetic ground state among collinear orders", "method": {"name": "r²SCAN", "program": "dft", "known_error": "On metals of V to Ni other than oxides and halides in our tests, it told rightly whether a magnet has a net moment or is an antiferromagnet in 82 of 96, made strong magnets' net moments 14% too large on average, and gave moments to 13 of 22 that have no magnetic order. Its competing phases and elements may have used any of our builds. Put on one zero, their energies agreed within 0.13 meV per atom in nine of ten, but about one magnetic run in fifty ended in another state."}, "notes": ["The moments are spins alone, and a site's is that within a sphere whose radius is about 0.4 of its atom's shortest bond.", "The polarisation is averaged over about 0.1 eV.", "Moments that are too large can reverse the polarisation's sign, as they do in iron.", "In our tests r²SCAN made most magnetic metals' net moments too large, a few by over half. A weak moment can be several times too large, and even a large one may not be real."], "caution": "Some of these results are doubtful; see the notes after them.", "values": {"magnetic_order": "ferrimagnetic", "kind_of_order_is_decided_in_this_method": false, "net_moment_μB_per_formula_unit": 1.96, "magnetisation_T": 0.47, "site_moments_μB": {"Cr": [1.66, -1.82], "Fe": 2.34}, "spin_polarisation_at_fermi_level_percent": 14, "list_of_orders": [{"order": "the ground state's order (spins opposed in all of the Cr–Cr pairs at 2.29 Å and none of the Fe–Fe pairs at 3.97 Å)", "energy_meV_per_magnetic_atom": -53}, {"order": "spins opposed in all of the Cr–Cr pairs at 2.29 Å and all of the Fe–Fe pairs at 3.97 Å", "energy_meV_per_magnetic_atom": -37}, {"order": "spins opposed in half of the Fe–Fe pairs at 3.97 Å (no moment on Cr)", "energy_meV_per_magnetic_atom": -13.2}, {"order": "parallel spins (no moment on Cr)", "energy_meV_per_magnetic_atom": 0}]}, "structure": {"cell": {"a": 4.588}, "sites": [["Cr", "6c", 0.25, 0, 0.5], ["Fe", "2a", 0, 0, 0]], "relaxed_in": "r²SCAN", "starting_structure": "a calculated one from the Alexandria database"}, "ground_state": {"method": "r²SCAN", "program": "dft", "energy_above_hull_meV_per_atom": 302}, "notes_on_the_results": {"notes": ["By their coarse meshes of k-points, the list's energies can be several meV off.", "Another structure of this formula, one from Alexandria in space group Cmmm, lies 127 meV per atom below the crystal.", "The magnetic order is undecided, since the lowest states are too close to rank with confidence. One of them has opposed spins and no net moment, and the values are for another. Spins are opposed in all of the Cr–Cr pairs at 2.29 Å and in half of the Cr–Fe pairs at 2.56 Å.", "This is the lowest state found from 31 collinear starts. The list's distances and energies, per Cr or Fe atom, are from rougher runs with fewer k-points, on one structure close to the final one. With the two compared states relaxed and with the full k-points, this state lies 35 meV per Cr or Fe atom below parallel spins. The list leaves out further states, from +26 up.", "In its magnetic order, a distortion shifts atoms by up to 0.07 Å, which is averaged out in the structure that is given."]}}